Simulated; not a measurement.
{"formula": "MnUCl6", "space_group": "P-31c", "property": "magnetic ordering temperature, exchange couplings and magnons", "method": {"name": "r²SCAN+U+rVV10 (U = 1.7 eV on Mn) fit to collinear orders' energies, with a classical Monte Carlo", "program": "The DFT code and UppASD 6.0.2", "known_error": "On oxides and fluorides with a U it was mostly too low, and came within a quarter of the measured ordering temperature for 7 of 9 in our first test but only 1 of 11 in a second, where it gave 0.1 to 2 times the measured one, and it was far too high for a ferromagnetic iodide."}, "notes": ["These values belong to the calculated collinear order, which may well not be the real one, and another order would have others.", "The couplings are from the energies of collinear orders, with the relaxed crystal held. 12 runs were made, in cells of up to 32 atoms. The k-meshes have 12 to 32 points.", "The Curie–Weiss temperature is much rougher than an ordering temperature, and can have the wrong sign where couplings compete.", "With a U the couplings and magnons may still be too strong. Classical spins order too low, which can hide that in the temperature.", "The remaining notes are on the crystal's structure and ground state.", "A partly filled 5f shell has several states in r²SCAN, and a calculation can end in one that is up to 0.1 eV per atom above the lowest, with another gap and another ranking of the magnetic orders. In our tests against measurement, r²SCAN bound uranium's fluorides and chlorides too strongly, by 0.06 to 0.24 eV per atom, and most at its highest valences.", "The ground state's moments on uranium are the spins alone, without the orbital moments that spin–orbit coupling brings. The real moments on uranium, and their order, may be quite different, or they may vanish.", "r²SCAN puts the filled 5f levels of uranium too high and the empty ones too low, so the real gap may be much wider than r²SCAN's, as it was by 1.5 to 2 eV in our tests of three dioxides.", "The ground state's two gaps alone don't show whether spin–orbit coupling has inverted the bands.", "With spin–orbit coupling a gap in r²SCAN+U+rVV10 is usually too narrow, unless the bands are inverted, so it needn't be nearer the real one than the gap without.", "r²SCAN+U+rVV10 can choose the wrong magnetic order, or give one to a crystal that really has none."], "caution": "Some of these results are doubtful; see the notes after them.", "structure": {"cell": {"a": 6.547, "c": 11.904}, "sites": [["Mn", "2a", 0, 0, 0.25], ["U", "2c", "1/3", "2/3", 0.25], ["Cl", "12i", 0.0106, 0.323, 0.1267]], "relaxed_in": "r²SCAN+U+rVV10 (U = 1.7 eV on Mn)", "starting_structure": "a calculated one, made by putting other elements into a structure from the Materials Project or the Crystallography Open Database and relaxing it with the learned potential PET-OMat"}, "values": {"curie_temperature_K": null}, "ground_state": {"method": "r²SCAN+U+rVV10", "program": "dft", "energy_above_hull_meV_per_atom": 40, "magnetic_order": "ferromagnetic", "kind_of_order_is_decided_in_this_method": false}, "notes_on_the_results": {"notes": ["The fit is too poor for any of the figures below to be given as a value. Such a misfit comes from couplings of more than two spins, from orbitals that are filled differently in different orders, or from longer couplings than could be fitted.", "They are fitted to E = −Σ J e·e over pairs of unit vectors, so a positive J favours parallel spins. There are 7 couplings, out to 7.6 Å, which take in those of longer bonds. Of the couplings, 5 are too small to tell from none, and taken as none. The fit misses the energies by 0.93 meV per spin, where those energies span 4.3 meV per spin. The spins are Mn 5.0 and U 2.0 μB, by the orders' net moments. Spin–orbit coupling is left out, and the functional describes the f moments of U badly, so what follows may be far from the truth.", "The chief couplings in meV, each with the first atom's number of such neighbours: Mn–U +0.59 (3 at 3.78 Å); Mn–Mn +1.03 (6 at 6.55 Å).", "All of one atom's couplings add up to: Mn +7.97, U +1.76 meV.", "In the model this order is stable against every small turn, so no spiral, canting or other order lies lower.", "In a classical Monte Carlo (UppASD) it orders at 13 K, against 26 K in mean field. In one direction its order has next to no stiffness, since its layers or chains are hardly coupled or since couplings cancel, and a lone layer or chain of such spins never quite orders. So the Monte Carlo's figure is only an estimate: the temperature at which the order spreads across the finite sample that was simulated, or across one of its layers. Whether and where the real crystal orders would depend on its anisotropy and on quantum fluctuations, which are left out. The Curie–Weiss temperature is +25 K for these classical spins.", "Magnons, by UppASD's linear spin-wave theory without anisotropy: their band is 4.4 meV wide, and some spins twist almost freely, at least in one direction, so no stiffness is given for the long waves.", "With the same couplings, quantum spins that all had one S would have mean-field and Curie–Weiss temperatures (S + 1)/S times as large as these classical ones. But the model's moments differ in size, and if the real spins do too, no such factor holds.", "The remaining notes are on the crystal's structure and ground state.", "The magnetic order is undecided, since the lowest states are too close to rank with confidence."]}, "run_times": {"this_property": ["r²SCAN+U+rVV10 single point, 4 runs (16 atoms, 32 k-points, spin-polarised): 84 s to 2.2 min each on 4 vCPUs (Intel Xeon), summing to 7.5 min.", "r²SCAN+U+rVV10 single point, 8 runs (32 atoms, 12 k-points, spin-polarised): 30 s to 4.5 min each on 16 vCPUs, summing to 16 min.", "UppASD, classical Heisenberg Monte Carlo temperature scan with the model's ground state and spin waves (4 spins and 12 couplings per cell, supercells of some thousands of spins): 63 s on 16 vCPUs (AMD EPYC).", "Together these used 5.0 vCPU-hours."]}}